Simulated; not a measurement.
{"reaction": "[Ru(H₂O)₆]²⁺ + C₃H₃N₂⁻ ⇌ [Ru(C₃H₄N₂)(OH)(H₂O)₄]⁺ + H₂O", "what": "Binding of C₃H₃N₂⁻, to give Ru(II) with 1 × imidazole, at a net charge of +1", "ligand": {"name": "imidazole", "as_a_neutral_molecule": "C₃H₄N₂", "SMILES_without_its_movable_protons,_and_with_its_donors_numbered": "c1c[n-:1]c[n:2]1"}, "about": "An equilibrium in water at 25 °C and infinite dilution, of the sort that decides what wet etches, cleans and polishes dissolve and keep in solution. A complex here has one central atom, and is given in its lowest form found, with whatever number of bound waters that has. Ions and ligands are crossed to fill series, so many of these species would really precipitate, polymerise or react further, or form too slowly to be seen, and none of that is considered.", "series": ["Binding of C₃H₃N₂⁻, to give M(II) with 1 × imidazole, at a net charge of +1", "Binding of L, with a charge of −1, to give Ru(II) with 1 × L, at a net charge of +1", "Binding of C₃H₃N₂⁻, to give Ru(II) with n × imidazole, at a net charge of +2 − n"], "method": {"solvent": "There are two models of the water, both inside a continuum. The fuller one gives each solute 12 explicit outer waters, beyond any that are bound to its centre. The other has no outer waters. The continuum has no hydrogen bonds, and hydrates small or highly charged ions too weakly, so without outer waters a reaction that neutralises charge is often too favourable by many powers of ten.", "structures": "The learned potential OrbMol-v2, with a cheap continuum and corrections from DFT, searched the number of bound waters, the donors, the protons' places, the shape and the conformation. The lowest forms were then relaxed in B3LYP-D4 by PySCF, in C-PCM water with SMD's radii, with def2-SVP on H to F, def2-TZVP on heavier atoms (less the main groups' f functions), and diffuse functions on N, chalcogens and halogens. They were ranked by their free energy in ωB97M-V, the main method, less 8 kJ/mol for each bound water, which is our estimate of its gain from outer waters. The lowest was given outer waters, as were any close second and any likely form with one or two more bound waters, which may last only among outer ones. The lowest of those was then taken, by that method and the potential's vibrations, or by DFT's own where those were in doubt. It's used in every method. The model with no outer waters uses the form from which that cluster was begun, which needn't be its own lowest. Except under its clusters, a species is described below as it is with no outer waters.", "outer_waters": "The learned potential searched about 250 arrangements of the outer waters on that form, and B3LYP-D4 relaxed the whole of the likeliest cluster in which the solute keeps its protons and ligands. Its vibrations are from one-sided differences of DFT's forces, less the potential's estimate of their anharmonic error. A solute X has the chemical potential of X(H₂O)₁₂, less that of (H₂O)₁₂ at a twelfth of the liquid's concentration. One minimum so stands for the liquid's many arrangements. Bound waters may come off as it relaxes, which leaves more than 12 outer ones, and those further ones are subtracted at water's own chemical potential. The solute's conformation isn't searched again among the waters, so it may keep an inner hydrogen bond that they would really open. A free ligand, or an ion with only water's ligands, usually has the mean of two or three independent searches. Any CCSD(T) value with outer waters is ωB97M-V's, plus what CCSD(T) changes in the reaction without them, in which each proton is for this counted as H₃O⁺ less H₂O. There is none if a species has another form among the waters.", "free_energies": "All methods share the terms for nuclear motion: a rigid rotor with B3LYP-D4's unscaled harmonic vibrations, from differences of its forces, with Grimme's free-rotor entropy for modes under about 100 cm⁻¹. Small imaginary wavenumbers, which waters' nearly free turns often give, count as real. The terms include the spin's multiplicity and the symmetry number, which for a complex and its clusters is that of its donors on the nearest ideal polyhedron, halved if it's chiral and its ligand isn't. A linear complex has the whole molecule's, if that is larger. Other forms, conformers and orbital degeneracy aren't counted. Solutes are at 1 mol/L, and water is the pure liquid.", "energies": "Final energies are single points by PySCF, in the def2-TZVPD basis with density fitting, in SMD's continuum of water at 25 °C, with SMD18's radii for Br and I and at least 2 Å for each metal. Elements past Kr have def2's scalar-relativistic core potentials, and there is no other relativity, no spin–orbit coupling and no counterpoise correction. The second continuum is C-PCM, with 1.2 times the van der Waals radii (1.32 Å for H, and at least 2.4 Å for metals) and no surface tensions. The values in a vacuum are on the same structures. There most ions with two or more negative charges don't bind their last electrons, which only the basis holds in. CCSD(T) is a composite estimate of its basis limit in a vacuum, with ωB97M-V's solvation energy added: Hartree–Fock in quadruple zeta, MP2's correlation extrapolated from triple and quadruple zeta (both by PySCF), and Psi4's DLPNO-CCSD(T) less its local MP2 in triple zeta, with its normal cut-offs, but for a tight one on pairs and looser ones on triples. The bases are jun-cc-pV(n+d)Z for H, B to F and Al to Cl, cc-pwCVnZ for the d block, and aug-cc-pwCVnZ less its highest diffuse shell for the heavier p block, with core potentials from Cu on. The d block's outer cores and the heavier p block's d shells are correlated, and other cores are frozen. On 14 small reactions of ours, the local approximation was 0.014 eV (0.6% of their mean size) from canonical CCSD(T) on average, and at most 0.04 eV (3%), and bound every complex a little too weakly.", "water": "With outer waters, a water molecule's chemical potential is the step from (H₂O)₁₂ to (H₂O)₁₃, by the means of about 16 searches of each. Without them, it's that of one molecule in the continuum, at 55.34 mol/L.", "properties": "Charges, spins and Wiberg's bond orders are of ωB97M-V's orbitals in SMD, in intrinsic atomic orbitals that are built on the free atoms' Hartree–Fock orbitals. The frontier levels are that calculation's too, where the lowest empty one is often a diffuse state, and the dipole is about the centre of mass.", "tests": "Of 464 species that were searched again with twice the starts, 13 came out over 14 kJ/mol lower with outer waters, which is 2.5 powers of ten in a constant, and 13 as much higher. The largest fall was 25 kJ/mol. Of 925 searches of outer waters on ions that had several, 1 ended over 25 kJ/mol above their middle one, or the lower of two. Such a stray is left out, but wouldn't be noticed in a complex with a ligand, which nearly always has only one. In 189 reactions with no outer waters, ωB97M-V/def2-QZVPPD was 2.9 kJ/mol from the main method on average (4.2% of their free energies' mean size). In 189 reactions with no outer waters, ωB97M-V by Psi4 was 0.9 kJ/mol from the main method on average (1.3% of their free energies' mean size).", "runs": "The runs below include those on rival forms, whose warnings needn't apply to the forms that are used."}, "doubts": ["Some of these results are doubtful; see the notes after them."], "results": [{"model": "with 12 outer waters", "equation": "[Ru(H₂O)₆]²⁺ + C₃H₃N₂⁻ ⇌ [Ru(C₃H₄N₂)(OH)(H₂O)₄]⁺ + H₂O", "known_error": "Against 553 binding constants that were measured, or follow from measured constants, ωB97M-V's values with 12 outer waters were 2.5 powers of ten off on average (50% of their mean size), with a mean error of +1.8. The other methods' average misses were: PBE0-D3(BJ) 3.3, r²SCAN-D4 2.9, CCSD(T) 2.5 (on 131). Between like-charged cases that differ only in the ion or the ligand, the 2741 changes were off by 67% of their measured mean size, and 92% of the 1754 of a power of ten or more had the right sign. Within one oxidation state, the 2708 changes were off by 67% of their measured mean size, and 92% of the 1736 of a power of ten or more had the right sign. The check of ωB97M-V, whose marks were 2 powers of ten, 50% and 85%, was missed. For the 270 with a ligand that we class, like this one, as binding by one donor, the mean error was +0.3, with a standard deviation of 1.9. For the 137 with this case's charges, the mean error was +1.3, with a standard deviation of 2.0. For the 24 with this ligand, the mean error was +1.0, with a standard deviation of 1.2. Too few have this ion to give an error for those.", "scatter": "Independent searches of one solute's outer waters scatter by about 6 kJ/mol, which here is a standard deviation of about 1.3 in the value.", "log₁₀ K of binding": {"ωB97M-V": 17.0, "PBE0-D3(BJ)": 19.3, "r²SCAN-D4": 21.1, "CCSD(T)": 18.0}, "agreement": "The 4 methods agree in sign, and span 4.1, or 24% of ωB97M-V's value. They share the structures and the model of the water, whose errors aren't in that spread."}, {"model": "with no outer waters", "equation": "[Ru(H₂O)₆]²⁺ + C₃H₃N₂⁻ ⇌ [Ru(C₃H₄N₂)(OH)(H₂O)₄]⁺ + H₂O", "known_error": "Against 553 binding constants that were measured, or follow from measured constants, ωB97M-V's values with no outer waters were 9.3 powers of ten off on average (185% of their mean size), with a mean error of +9.3. The other methods' average misses were: PBE0-D3(BJ) 10.0, r²SCAN-D4 10.1, LC-ωPBE-D3(BJ) 10.4, CCSD(T) 9.1 (on 188). Between like-charged cases that differ only in the ion or the ligand, the 2741 changes were off by 121% of their measured mean size, and 93% of the 1754 of a power of ten or more had the right sign. Within one oxidation state, the 2708 changes were off by 120% of their measured mean size, and 93% of the 1736 of a power of ten or more had the right sign. The check of ωB97M-V, whose marks were 2 powers of ten, 50% and 85%, was missed. For the 270 with a ligand that we class, like this one, as binding by one donor, the mean error was +6.9, with a standard deviation of 5.1. For the 137 with this case's charges, the mean error was +7.7, with a standard deviation of 4.2. For the 24 with this ligand, the mean error was +1.2, with a standard deviation of 1.1. Too few have this ion to give an error for those.", "log₁₀ K of binding": {"ωB97M-V": 16.9, "PBE0-D3(BJ)": 19.7, "r²SCAN-D4": 21.3, "LC-ωPBE-D3(BJ)": 19.2, "CCSD(T)": 17.8}, "agreement": "The 5 methods agree in sign, and span 4.4, or 26% of ωB97M-V's value. They share the structures and the model of the water, whose errors aren't in that spread.", "in_another_continuum": {"ωB97M-V in C-PCM": 19.1}}], "free_energy's_parts_kJ_per_mol": {"ωB97M-V energy in a vacuum": -925.6, "ωB97M-V SMD solvation": 819.7, "B3LYP-D4 nuclear motion, with spin and symmetry": 9.7, "total with no outer waters": -96.2, "ωB97M-V change to the model with outer waters": -1.0, "total with 12 outer waters": -97.2}, "second_search": {"about": "The species were searched again, with twice the starts and other random numbers, and their outer waters once more. The record's other values are the first search's.", "equation": "[Ru(H₂O)₆]²⁺ + C₃H₃N₂⁻ ⇌ [Ru(C₃H₄N₂)(OH)(H₂O)₄]⁺ + H₂O", "ωB97M-V's log₁₀ K of binding": {"with 12 outer waters": 15.0, "with no outer waters": 16.5}, "ωB97M-V_free_energy_above_the_first_search's_form_with_no_outer_waters_kJ_per_mol": {"[Ru(H₂O)₆]²⁺": -1.3, "C₃H₃N₂⁻": 0.0, "[Ru(C₃H₄N₂)(OH)(H₂O)₄]⁺": 0.6}}, "species": [{"species": "[Ru(H₂O)₆]²⁺", "spin": "singlet", "spins_tried": ["singlet"], "coordination_number": 6, "shape": "octahedral", "bonds_to_the_centre": [{"donor": "H₂O", "B3LYP-D4_lengths_Å": [2.135, 2.136, 2.136, 2.136, 2.136, 2.136], "ωB97M-V_bond_orders": [0.29, 0.29, 0.29, 0.29, 0.29, 0.29]}], "ωB97M-V_charges_e": {"Ru": 0.95, "H₂O, on average": 0.18}, "most_positive_proton": {"on": "O", "ωB97M-V_charge_e": 0.436, "B3LYP-D4_bond_length_Å": 0.972}, "ωB97M-V_levels_eV": {"highest filled": -8.436, "lowest empty": 0.302}, "ωB97M-V_dipole_D": 0.05, "ωB97M-V_SMD_solvation_energy_kJ_per_mol": -910.0, "CCSD_T1_diagnostic": 0.0131, "B3LYP-D4_zero_point_energy_kJ_per_mol": 397.6, "B3LYP-D4_symmetric_stretch_of_the_bonds_to_the_centre_cm⁻¹": 395, "symmetry_number": 24, "searched": {"relaxations by the learned potential": 264, "constitutions ranked by DFT": 4, "forms that DFT began to relax": 5}, "its_clusters_with_outer_waters": [{"hydrogen_bonds_given_to_the_outer_waters": 12, "hydrogen_bonds_taken_from_them": 4, "ωB97M-V_charge_on_them_e": 0.64, "B3LYP-D4_bonds_to_the_centre_Å": {"H₂O": [2.15, 2.151, 2.154, 2.156, 2.156, 2.159]}, "ωB97M-V_chemical_potential_less_that_with_no_outer_waters_kJ_per_mol": -32.8}, {"hydrogen_bonds_given_to_the_outer_waters": 12, "hydrogen_bonds_taken_from_them": 5, "ωB97M-V_charge_on_them_e": 0.59, "B3LYP-D4_bonds_to_the_centre_Å": {"H₂O": [2.145, 2.152, 2.152, 2.159, 2.161, 2.165]}, "ωB97M-V_chemical_potential_less_that_with_no_outer_waters_kJ_per_mol": -34.3}, {"hydrogen_bonds_given_to_the_outer_waters": 12, "hydrogen_bonds_taken_from_them": 5, "ωB97M-V_charge_on_them_e": 0.61, "B3LYP-D4_bonds_to_the_centre_Å": {"H₂O": [2.147, 2.152, 2.154, 2.155, 2.155, 2.16]}, "ωB97M-V_chemical_potential_less_that_with_no_outer_waters_kJ_per_mol": -34.3}]}, {"species": "C₃H₃N₂⁻", "spin": "singlet", "ωB97M-V_most_negative_donor's_charge_e": -0.58, "ωB97M-V_levels_eV": {"highest filled": -7.769, "lowest empty": 1.489}, "ωB97M-V_dipole_D": 1.73, "ωB97M-V_SMD_solvation_energy_kJ_per_mol": -265.9, "CCSD_T1_diagnostic": 0.0125, "B3LYP-D4_zero_point_energy_kJ_per_mol": 152.1, "symmetry_number": 2, "searched": {"relaxations by the learned potential": 132, "constitutions ranked by DFT": 1, "forms that DFT began to relax": 1}, "its_clusters_with_outer_waters": [{"hydrogen_bonds_given_to_the_outer_waters": 0, "hydrogen_bonds_taken_from_them": 4, "ωB97M-V_charge_on_them_e": -0.36, "ωB97M-V_chemical_potential_less_that_with_no_outer_waters_kJ_per_mol": 6.2}, {"hydrogen_bonds_given_to_the_outer_waters": 0, "hydrogen_bonds_taken_from_them": 4, "ωB97M-V_charge_on_them_e": -0.37, "ωB97M-V_chemical_potential_less_that_with_no_outer_waters_kJ_per_mol": -1.5}, {"hydrogen_bonds_given_to_the_outer_waters": 0, "hydrogen_bonds_taken_from_them": 4, "ωB97M-V_charge_on_them_e": -0.36, "ωB97M-V_chemical_potential_less_that_with_no_outer_waters_kJ_per_mol": -8.1}]}, {"species": "[Ru(C₃H₄N₂)(OH)(H₂O)₄]⁺", "spin": "singlet", "spins_tried": ["singlet"], "coordination_number": 6, "shape": "octahedral", "opposite_each_other": ["H₂O and H₂O", "H₂O and OH", "H₂O and ring N of C₃H₄N₂"], "bonds_to_the_centre": [{"donor": "ring N of C₃H₄N₂", "B3LYP-D4_lengths_Å": [2.032], "ωB97M-V_bond_orders": [0.47]}, {"donor": "OH", "B3LYP-D4_lengths_Å": [2.068], "ωB97M-V_bond_orders": [0.46]}, {"donor": "H₂O", "B3LYP-D4_lengths_Å": [2.146, 2.152, 2.203, 2.211], "ωB97M-V_bond_orders": [0.28, 0.28, 0.22, 0.22]}], "ωB97M-V_charges_e": {"Ru": 0.86, "C₃H₄N₂": 0.24, "H₂O, on average": 0.15, "OH": -0.68}, "the_ligands'_movable_protons_are_on": {"ring N": 1}, "most_positive_proton": {"on": "O", "ωB97M-V_charge_e": 0.431, "B3LYP-D4_bond_length_Å": 0.971}, "ωB97M-V_levels_eV": {"highest filled": -7.421, "lowest empty": 0.553}, "ωB97M-V_dipole_D": 9.45, "ωB97M-V_SMD_solvation_energy_kJ_per_mol": -325.4, "CCSD_T1_diagnostic": 0.0156, "B3LYP-D4_zero_point_energy_kJ_per_mol": 488.7, "symmetry_number": 1, "searched": {"relaxations by the learned potential": 528, "constitutions ranked by DFT": 24, "forms that DFT began to relax": 9}, "B3LYP-D4_harmonic_wavenumbers_cm⁻¹": "41 64 68 75 90 99 109 120 128 133 140 159 171 180 192 250 255 274 330 337 364 378 466 505 525 551 558 594 615 636 653 670 680 701 748 814 824 876 929 962 1076 1093 1140 1186 1275 1369 1460 1528 1575 1589 1591 1594 1595 3270 3280 3290 3605 3713 3721 3738 3743 3788 3792 3795 3813 3815", "B3LYP-D4_atoms_Å": "Ru 0.000 0.000 0.000; C 0.803 -3.069 -2.788; C 0.538 -1.767 -2.442; N 0.397 -1.684 -1.065; C 0.574 -2.917 -0.591; N 0.822 -3.774 -1.608; H 0.975 -3.543 -3.750; H 0.437 -0.892 -3.079; H 0.531 -3.212 0.455; O -1.554 -1.057 1.165; O 1.402 1.126 -1.023; O 1.515 -0.453 1.451; O -0.454 1.854 1.101; O -1.499 0.553 -1.441; H -1.267 -1.316 2.055; H 1.898 0.567 -1.637; H -0.303 1.798 2.058; H 2.351 -0.045 1.162; H -2.171 1.149 -1.072; H -1.095 1.056 -2.170; H 0.113 2.584 0.801; H 1.723 -1.396 1.562; H -1.851 -1.884 0.752; H 0.991 -4.773 -1.508", "its_clusters_with_outer_waters": [{"hydrogen_bonds_given_to_the_outer_waters": 9, "hydrogen_bonds_taken_from_them": 6, "ωB97M-V_charge_on_them_e": 0.15, "B3LYP-D4_bonds_to_the_centre_Å": {"ring N of C₃H₄N₂": [2.034], "OH": [2.106], "H₂O": [2.156, 2.162, 2.198, 2.224]}, "ωB97M-V_chemical_potential_less_that_with_no_outer_waters_kJ_per_mol": -45.0}], "the_first_cluster's_B3LYP-D4_atoms_Å": "Ru 0.000 0.000 0.000; C 0.409 -3.553 -2.254; C 0.329 -2.188 -2.126; N 0.174 -1.868 -0.787; C 0.168 -3.018 -0.119; N 0.306 -4.055 -0.978; H 0.529 -4.194 -3.122; H 0.369 -1.423 -2.895; H 0.064 -3.132 0.956; O -1.511 -0.690 1.440; O 1.442 0.722 -1.355; O 1.574 -0.472 1.396; O -0.152 2.043 0.865; O -1.547 0.461 -1.438; H -1.050 -1.144 2.189; H 2.225 0.154 -1.318; H -0.987 2.124 1.376; H 1.875 0.356 1.844; H -2.194 1.155 -1.141; H -1.114 0.808 -2.266; H 0.575 2.152 1.520; H 2.359 -0.804 0.878; H -2.150 -1.360 1.072; H 0.329 -5.037 -0.715; O 1.774 3.225 -1.030; H 1.699 2.202 -1.168; H 1.058 3.396 -0.394; O -3.369 2.242 -0.552; H -3.121 3.156 -0.761; H -3.216 2.152 0.418; O -3.211 -2.504 0.434; H -4.130 -2.357 0.706; H -3.190 -2.304 -0.538; O 5.371 0.840 0.029; H 5.835 1.012 -0.804; H 4.861 1.667 0.215; O 0.020 1.168 -3.490; H 0.686 0.943 -2.766; H 0.119 2.138 -3.598; O 3.861 3.047 0.648; H 3.144 3.216 -0.026; H 4.310 3.894 0.788; O 3.603 -1.213 -0.174; H 4.061 -2.043 0.026; H 4.292 -0.503 -0.106; O -2.950 -1.779 -2.172; H -2.439 -0.960 -1.956; H -2.291 -2.374 -2.566; O 0.141 -1.878 3.242; H 0.220 -1.460 4.113; H 0.828 -1.447 2.681; O 0.638 3.942 -3.442; H -0.100 4.543 -3.259; H 1.059 3.779 -2.561; O -2.623 1.689 2.019; H -2.344 0.740 1.962; H -2.996 1.827 2.902; O 2.114 1.973 2.423; H 2.830 2.428 1.912; H 2.249 2.194 3.356"}], "notes_on_the_results": {"doubts": ["[Ru(H₂O)₆]²⁺: In a cluster with outer waters: It has an imaginary wavenumber of 140i cm⁻¹, which was counted as real, so it may not be a minimum."]}, "run_times": ["a search by a learned potential (OrbMol-v2, with a cheap continuum), with single points by B3LYP-D4 in C-PCM water in PySCF, 4 runs (3 to 24 atoms): 18 to 502 s each on 8 vCPUs (AMD EPYC).", "relaxation of the likeliest forms by B3LYP-D4 in C-PCM water, in PySCF, 4 runs (19 to 24 atoms): 247 to 1,299 s each on 8 vCPUs (AMD EPYC).", "a search by a learned potential (OrbMol-v2, with a cheap continuum), with single points and forces by B3LYP-D4 in C-PCM water in PySCF, 3 runs (19 to 24 atoms): 185 to 715 s each on 8 vCPUs (AMD EPYC).", "relaxation of the likeliest forms by B3LYP-D4 in C-PCM water, in PySCF, 3 runs (3 to 8 atoms): 17 to 31 s each on 4 vCPUs (AMD EPYC).", "vibrations by B3LYP-D4 in C-PCM water, in PySCF, 3 runs (3 to 8 atoms): 5 to 59 s each on 4 vCPUs (AMD EPYC).", "def2-TZVPD single points in PySCF, in four functionals in SMD water, and in ωB97M-V also in C-PCM and a vacuum, 16 runs (3 to 24 atoms): 11 to 1,043 s each on 4 vCPUs (AMD EPYC, Intel Xeon).", "vibrations by B3LYP-D4 in C-PCM water, in PySCF, 4 runs (19 to 24 atoms): 259 to 723 s each on 16 vCPUs (AMD EPYC, Intel Xeon).", "a search of outer waters by a learned potential (OrbMol-v2, with a cheap continuum), 10 runs (44 to 60 atoms): 441 to 1,328 s each on 32 vCPUs (AMD EPYC, Intel Xeon).", "relaxation with outer waters by B3LYP-D4 in C-PCM water, in PySCF, 10 runs (44 to 60 atoms): 314 to 1,143 s each on 16 vCPUs (AMD EPYC, Intel Xeon).", "vibrations with outer waters by B3LYP-D4 in C-PCM water, in PySCF, 18 runs (44 to 60 atoms): 1,259 to 2,567 s each on 32 vCPUs (AMD EPYC, Intel Xeon).", "def2-TZVPD single points in PySCF, in three functionals in SMD water, 8 runs (44 to 55 atoms): 436 to 1,195 s each on 16 vCPUs (AMD EPYC, Intel Xeon).", "def2-TZVPD single points in PySCF, in three functionals in SMD water, 2 runs (60 atoms): 1,305 to 1,439 s each on 32 vCPUs (AMD EPYC).", "a search by a learned potential (OrbMol-v2, with a cheap continuum), with single points by B3LYP-D4 in C-PCM water in PySCF, 3 runs (8 to 24 atoms): 64 to 411 s each on 16 vCPUs (AMD EPYC).", "a search by a learned potential (OrbMol-v2, with a cheap continuum), with single points and forces by B3LYP-D4 in C-PCM water in PySCF, 3 runs (19 to 24 atoms): 134 to 300 s each on 16 vCPUs (AMD EPYC, Intel Xeon)."]}